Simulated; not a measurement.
{"formula": "GdFeO3", "space_group": "Pnma", "property": "the electronic and static permittivities, Born charges and optical vibrations at Γ", "method": {"name": "the dielectric response, starting from the crystal as relaxed in PBE+D3", "program": "our DFT code", "run_in": "PBE+D3", "as_run": ["Our DFT code calculated the response to a field and the vibrations at Γ by perturbation theory in PBE+D3, for the relaxed crystal, in its magnetic order and averaged over that order's domains."], "by_quantity": ["birefringence: PBE+D3, of the electrons alone, at long wavelengths; in size", "refractive index: PBE+D3, of the electrons alone, at long wavelengths"], "in_general": "Perturbation theory gives the electronic permittivity and, except in most magnets, the Born charges. Where it can't take the ground state's functional, another stands in. Harmonic vibrations give the ions' part. Against measurements, r²SCAN's electronic permittivity was typically 5% off (HSE06's 2%), at worst 31% high or 66% low, and the top frequency 3%. Across 120 crystals, r²SCAN's static permittivity was typically 4% off below 20, and 21% above. Our DFT code gives the electrons' response and force constants. A repeat uses VASP. Our own scripts take slopes where runs give only forces or Berry phases, impose symmetry and sum rules, find the modes, and apply Gonze and Lee's formulas.", "caveats": ["In our tests r²SCAN's ε∞ was 7% above measurement in GaAs, but 29% in Cu₂O, whose band edge has d states."]}, "notes": ["Our DFT code calculated the response to a field and the vibrations at Γ by perturbation theory in PBE+D3, for the relaxed crystal, in its magnetic order and averaged over that order's domains."], "caution": "Some of these results are doubtful; see the notes after them.", "structure": {"cell": {"a": 5.646, "b": 7.635, "c": 5.315}, "sites": [["Gd", "4c", 0.0684, 0.25, 0.4818], ["Fe", "4a", 0, 0, 0], ["O", "4c", 0.4658, 0.25, 0.6048], ["O", "8d", 0.1963, 0.5539, 0.6948]], "relaxed_in": "PBE+D3", "starting_structure": "a measured one from the Crystallography Open Database"}, "values": {"electronic_permittivity": 12.09, "static_permittivity": 54.8, "refractive_index": 3.477, "birefringence": 0.188, "lowest_optical_vibration_at_Γ_in_cm⁻¹": 74, "highest_vibration_at_Γ_without_the_longitudinal_shift_in_cm⁻¹": 557, "highest_vibration_at_Γ_with_the_longitudinal_shift_in_cm⁻¹": 557}, "notes_on_the_results": {"notes": ["Electronic permittivity ε∞, with the ions held: 12.58 along a, 12.39 along b and 11.29 along c, with a mean of 12.09. Well below the gap and above the vibrations, the mean gives a refractive index of 3.477, and the birefringence is 0.188. In PBE+D3, whose gaps are usually too narrow, the least direct gap is only 0.57 eV, so the index and the figures that follow from it may be too large. In our tests r²SCAN's ε∞ was 7% above measurement in GaAs, but 29% in Cu₂O, whose band edge has d states.", "Born charges in e, as means over directions: Gd +4.07, Fe +5.11, O1 −3.07 (principal values −3.95, −3.07 and −2.21), O2 −3.05 (principal values −4.02, −2.66 and −2.48).", "Static permittivity, with the ions free and the cell held: 58.0 along a, 54.3 along b and 52.1 along c, with a mean of 54.8. Of the 42.7 that the ions add to the mean, 8.86 comes from the vibration at 190 cm⁻¹ (kinetic energy 52% Fe and 43% O), 8.47 from that at 205 cm⁻¹ (71% O, 15% Gd and 14% Fe) and 6.61 from that at 149 cm⁻¹ (62% O, 26% Fe and 13% Gd). The lowest vibration that adds 0.1 or more is at 82 cm⁻¹ (76% Gd and 22% Fe), and adds 0.18. The polar vibrations' mean frequency, weighted by what each adds and taken over inverse squares, is 188 cm⁻¹.", "Optical vibrations at Γ, without the longitudinal shift, run from 74 to 557 cm⁻¹, and number 57. The lowest one's kinetic energy is 82% Gd, and the highest one's 100% O. With the field that a long polar wave brings, the polar vibrations reach 549 cm⁻¹ at most, so the highest frequency is still the 557 of one that isn't polar."], "on_the_method": {"caveats": ["In PBE+D3, whose gaps are usually too narrow, the least direct gap is only 0.57 eV, so the index and the figures that follow from it may be too large."]}}, "run_times": {"this_calculation": ["Our DFT code, PBE+D3 DFPT Γ-point phonons, permittivity and Born charges with their ground state (20 atoms, 180 k-points, 1,152-point k-mesh for the field's response in a reduced basis, spin-polarised): 43 min on 32 vCPUs (Intel Xeon)."]}}